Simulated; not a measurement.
{"formula": "BaNiCuSi", "space_group": "P6_3mc", "property": "relaxed structure and formation energy", "method": {"name": "r²SCAN", "program": "dft", "known_error": "On alloys and other crystals with few anions or none in our tests, it missed measured formation enthalpies by 0.05 eV per atom and volumes by 1.5% on average. Its competing phases and elements may have used any of our builds. Put on one zero, their energies agreed within 0.13 meV per atom in nine of ten, but about one magnetic run in fifty ended in another state."}, "notes": ["A learned potential took the relaxation's first steps, and DFT finished it. No distortion of lower symmetry was looked for, except any that an order of spins or orbitals brings, so the crystal may be unstable against one.", "The hull is built from a list of measured and predicted phases of these elements, in the same method. Most of those were relaxed by a learned potential and then loosely by DFT, which in a few left the potential's cell as it was.", "In our tests the cohesive energies of 22 transition metals missed by 0.4 eV per atom on average, and a compound carries its elements' errors in proportion.", "The states at the Fermi level are averaged over about 0.1 eV.", "The formation energy is relative to bcc Ba, ferromagnetic fcc Ni, fcc Cu and diamond Si.", "Our list of phases has no other structure of this formula, so none was compared."], "structure": {"cell": {"a": 4.094, "c": 11.265}, "sites": [["Ba", "2b", "1/3", "2/3", 0], ["Ni", "2b", "1/3", "2/3", 0.2787], ["Cu", "2b", "1/3", "2/3", 0.7213], ["Si", "2a", 0, 0, 0.2602]], "relaxed_in": "r²SCAN", "before_relaxation": {"source": "a calculated one from the Open Quantum Materials Database", "space_group": "P6_3mc", "cell": {"a": 4.117, "c": 11.302}, "sites": [["Ba", "2b", "1/3", "2/3", 0], ["Ni", "2b", "1/3", "2/3", 0.2812], ["Cu", "2b", "1/3", "2/3", 0.7204], ["Si", "2a", 0, 0, 0.2611]]}}, "values": {"formation_energy_eV_per_atom": -0.367, "energy_above_hull_meV_per_atom": 36, "cohesive_energy_eV_per_atom": 4.18, "band_gap_eV": 0.0, "states_at_fermi_level_per_eV_per_atom": 0.48, "unenhanced_sommerfeld_coefficient_mJ_per_K2_per_mol_of_atoms": 1.14, "density_g_per_cm3": 5.84, "volume_Å3_per_atom": 20.44, "magnetic_order": "none", "dimensions_of_bonding": 3, "is_polar": true, "nearest_neighbours_Å": {"Ni–Si": 2.37, "Cu–Si": 2.4, "Ba–Cu": 3.14}, "neighbours": {"Ba": "4 Cu (1 at 3.14 and 3 at 3.44 Å), 4 Ni (1 at 3.14 and 3 at 3.44 Å) and 6 Si (3 at 3.59 and 3 at 3.77 Å)", "Ni": "3 Si at 2.37 Å, 3 Cu at 2.45 Å and 4 Ba (1 at 3.14 and 3 at 3.44 Å)", "Cu": "3 Si at 2.40 Å, 3 Ni at 2.45 Å and 4 Ba (1 at 3.14 and 3 at 3.44 Å)", "Si": "3 Ni at 2.37 Å, 3 Cu at 2.40 Å and 6 Ba (3 at 3.59 and 3 at 3.77 Å)"}, "lowest_mixture_of_other_formulas": [{"formula": "BaNiSi", "space_group": "C2/m", "share_of_atoms": 0.75, "formation_energy_eV_per_atom": -0.538, "structure_is_from": "our own calculations"}, {"formula": "Cu", "share_of_atoms": 0.25}], "energy_above_that_mixture_meV_per_atom": 36}, "notes_on_the_results": {"notes": ["No lower state came from starting with parallel or opposed spins."]}, "run_times": {"relaxation_and_ground_state": ["The learned potential PET-OMat, first guess at the structure, which DFT may not use (8 atoms): 8 s on 4 vCPUs (AMD EPYC).", "r²SCAN single point, 8 runs (8 atoms): from 13 s (324 k-points, light settings) to 42 s (720 k-points) on 4 vCPUs (AMD EPYC), summing to 3.1 min.", "r²SCAN single point, 3 runs (16 atoms, spin-polarised, light settings): from 18 s (162 k-points) to 34 s (200 k-points) on 16 vCPUs (AMD EPYC), summing to 83 s.", "r²SCAN relaxation (8 atoms, 324 k-points, 5 steps): 60 s on 4 vCPUs (AMD EPYC).", "r²SCAN single point with band energies (8 atoms, 400 k-points, bands at 128 k-points): 41 s on 4 vCPUs (AMD EPYC).", "Together these used 42 vCPU-minutes."]}}